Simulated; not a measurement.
{"formula": "MnCoAs2", "space_group": "Pmc2_1", "property": "plasma frequency and Fermi velocity", "method": {"name": "r²SCAN", "program": "The DFT code and BoltzTraP2 26.3.1", "known_error": "In our tests on 28 metals, its plasma frequencies missed the measured ones by 13% in the median and were mostly too high, most of all in the magnets Fe and FeSn, at 1.7 and 2.6 times the measured."}, "notes": ["BoltzTraP2 interpolated the bands from 241 irreducible k-points. The sums over the Fermi surface are at 300 K, without spin–orbit coupling. The plasma frequency is Drude's, unscreened. All electrons are taken to have one mean free path λ, which isn't calculated. Correlations that make electrons heavier are left out.", "These are the figures of the magnetic order that is given, and can change much with that order.", "The remaining notes are on the crystal's structure and ground state.", "r²SCAN puts the magnetic metals Cr, Fe and Co too low in energy beside many of their compounds, so one that has been made can seem unstable, most of all where that element is among its competing phases.", "r²SCAN can give a metal moments that are too large, or that the real one lacks, and can choose the wrong order."], "values": {"plasma_frequency_eV": 2.27, "rms_fermi_velocity_1e5_m_per_s": 2.37, "resistivity_times_mean_free_path_1e-16_ohm_m2": 24.4, "lowest_plasma_frequency_eV": 1.54, "highest_plasma_frequency_eV": 3.15, "resistivity_times_mean_free_path_along_best_axis_1e-16_ohm_m2": 13.5, "resistivity_times_mean_free_path_along_worst_axis_1e-16_ohm_m2": 45.2}, "structure": {"cell": {"a": 3.57, "b": 6.181, "c": 5.337}, "sites": [["Mn", "2a", 0, 0.0363, 0], ["Co", "2b", 0.5, 0.4706, 0.0101], ["As", "2a", 0, 0.3471, 0.2889], ["As", "2b", 0.5, 0.1833, 0.7165]], "relaxed_in": "r²SCAN", "starting_structure": "a calculated one from the Open Quantum Materials Database"}, "ground_state": {"method": "r²SCAN", "program": "dft", "energy_above_hull_meV_per_atom": 83, "magnetic_order": "antiferromagnetic"}, "notes_on_the_results": {"notes": ["The plasma frequency is 3.15 eV along a, 1.76 along c and 1.54 along b, with a root mean square of 2.27. On their own k-mesh, these sums have 0.52 states per eV and atom at the Fermi level.", "The resistivity times λ is 13.5 × 10⁻¹⁶ Ω m² along a, 36.9 along c and 45.2 along b, with a harmonic mean of 24.4."]}, "run_times": {"this_property": ["r²SCAN single point with band energies, 3 runs (16 atoms, 360 k-points, spin-polarised): from 67 s (bands at 99 k-points) to 2.0 min (bands at 320 k-points) on 16 vCPUs (AMD EPYC), summing to 4.8 min.", "BoltzTraP2, band interpolation and Boltzmann transport, 2 runs (16 atoms, 16 bands): 4 s (99 irreducible k-points) and 4 s (241 irreducible k-points) on 4 vCPUs (AMD EPYC).", "Together these used 78 vCPU-minutes."]}}